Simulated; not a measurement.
{"formula": "Sr2MgSi2O7", "space_group": "P-42_1m", "property": "relaxed structure and ground state", "method": {"name": "BEEF-vdW", "program": "VASP 6.6.1", "in_general": "The crystal is relaxed with density functional theory in VASP, a plane-wave PAW code, using BEEF-vdW, a nonlocal van der Waals functional that was trained on molecules, solids and surfaces, with spin. DFT starts from a learned potential's guess (PET-MAD or PET-OMat) where that lies near the starting structure, and from the starting structure too where the guess goes far. A few collinear magnetic orders are tried wherever a moment survives, and the relaxation keeps the starting symmetry unless such an order lowers it. All this is at 0 K, for perfectly ordered crystals, without zero-point energy, spin–orbit coupling or a Hubbard U. VASP gives the energies, forces and stresses, and our own optimiser moves the atoms and the cell, with the stress corrected for the finite cutoff."}, "values": {"volume_Å3_per_atom": 14.37, "density_g_per_cm3": 3.54, "formation_energy_eV_per_atom": -3.046, "band_gap_eV": 4.69, "least_direct_gap_eV": 4.96, "magnetic_order": "none"}, "structure": {"cell": {"a": 8.11, "c": 5.244}, "sites": [["Sr", "4e", 0.1662, 0.6662, 0.4921], ["Mg", "2a", 0, 0, 0], ["Si", "4e", 0.3615, 0.8615, 0.0568], ["O", "2c", 0, 0.5, 0.8356], ["O", "4e", 0.3599, 0.8599, 0.7489], ["O", "8f", 0.0795, 0.1906, 0.8023]], "relaxed_in": "BEEF-vdW", "starting_structure": "a measured one from the Crystallography Open Database", "before_relaxation": {"space_group": "P-42_1m", "cell": {"a": 8.011, "c": 5.164}, "sites": [["Sr", "4e", 0.1659, 0.6659, 0.4926], ["Mg", "2a", 0, 0, 0], ["Si", "4e", 0.3647, 0.8647, 0.0542], ["O", "2c", 0, 0.5, 0.842], ["O", "4e", 0.3616, 0.8616, 0.7494], ["O", "8f", 0.0788, 0.1947, 0.8111]]}}, "measured": ["Measured at 293 K: a = 8.011 Å and c = 5.164 Å (Endo et al., Inorganic Chemistry, 2010; COD 4317123). The relaxed volume is 4.1% larger. In the measured cell, the relaxed fractional coordinates put every atom within 0.06 Å of its measured place."], "notes_on_the_results": {"notes": ["Relaxed Sr₂MgSi₂O₇: space group P-42_1m, 24 atoms in the primitive cell, 14.37 Å³ per atom, 3.54 g/cm³", "Neighbours: Sr has 8 O at 2.58 to 2.82 Å. Mg has 4 O at 1.97 Å [MgO₄ tetrahedron, angles 106 to 116°]. Si has 4 O (1 at 1.61, 2 at 1.64 and 1 at 1.69 Å) [SiO₄ tetrahedron, angles 103 to 116°]. O1 has 2 Si at 1.69 Å (141° apart) and 2 Sr at 2.62 Å. O2 has 1 Si at 1.61 Å and 3 Sr (1 at 2.60 and 2 at 2.80 Å). O3 has 1 Si at 1.64 Å, 1 Mg at 1.97 Å and 2 Sr at 2.58 and 2.82 Å. The shortest Mg–Si distance is 3.15 Å, Si–Si 3.18 Å, Sr–Si 3.20 Å, Sr–Sr 3.81 Å and Sr–Mg 3.98 Å.", "Formation energy: −3.046 eV per atom, from fcc Sr (space group Fm-3m), hcp Mg (space group P6_3/mmc), Si (space group Fd-3m) and O₂ molecules.", "Magnetism: no moments survive from a start with parallel spins.", "Band gap (BEEF-vdW): 4.69 eV, indirect, from Z to Γ. The least direct gap is 4.96 eV, at Γ."]}, "run_times": {"this_calculation": ["VASP, BEEF-vdW single point, 2 runs (24 atoms): 71 s (16 k-points, spin-polarised, light settings) and 3.6 min (54 k-points) on 32 vCPUs.", "The learned potential PET-OMat, finite-difference Hessian to precondition DFT's relaxation (24 atoms): 9 s on 4 vCPUs (AMD EPYC).", "VASP, BEEF-vdW relaxation (24 atoms, 16 k-points, 3 steps): 3.2 min on 32 vCPUs (AMD EPYC).", "VASP, BEEF-vdW single point with band energies (24 atoms, 24 k-points, bands at 45 k-points): 13 min on 32 vCPUs (AMD EPYC).", "Together these used 11 vCPU-hours."]}}